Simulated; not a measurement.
{"material": "amorphous Si₇₂Ca₂₈ oxynitride with 17% N", "nominal_atomic_percent": {"Ca": 10.83, "N": 10.42, "O": 50.89, "Si": 27.85}, "how_its_cells_were_made": "The learned potential PET-MAD-S 1.6 cooled 6 melts of about 97 atoms (starting temperature 3900 to 4300 K) at 86 to 94 K/ps, with its pressure corrected to DFT's, to 45% of their starting temperature, and then to 300 K in a few ps. VASP, in r²SCAN+rVV10 without spin, then relaxed each glass's atoms and volume at 0 K. Springs kept the hot anions from pairing. So fast a quench leaves more disorder than a real glass has, and the composition may really crystallise or unmix.", "cell": "Number 1 of 6. One cell's values scatter about the glass's.", "atoms_in_the_cell": {"Ca": 11, "N": 10, "O": 50, "Si": 27}, "structure": {"method": "A learned potential's quench, last relaxed in r²SCAN+rVV10 by our DFT code.", "cubic_cell_side_angstrom": 10.947, "positions_angstrom": {"Ca": [[10.36, 0.35, 7.05], [2.35, 1.39, 10.84], [2.12, 3.6, 7.23], [5.97, 4.14, 6.55], [7.11, 7.48, 5.77], [4.69, 6.72, 8.59], [4.38, 5.18, 1.67], [8.07, 0.44, 0.65], [9.93, 8.51, 0.96], [5.49, 9.5, 10.47], [6.24, 10.37, 3.88]], "N": [[3.39, 8.27, 6.08], [3.84, 3.8, 3.53], [4.1, 9.74, 3.11], [3.07, 5.97, 10.64], [1.33, 9.68, 7.24], [8.44, 10.67, 5.31], [5.14, 2.37, 8.35], [3.84, 0.06, 7.03], [6.09, 9.48, 6.3], [10.36, 10.1, 9.22]], "O": [[5.13, 6.28, 6.16], [6.88, 8.08, 3.69], [2.03, 3.36, 9.68], [4.09, 6.97, 3.71], [8.05, 1.48, 3.25], [10.11, 4.45, 5.72], [10.92, 4.55, 1.1], [0.46, 1.96, 1.49], [7.71, 5.48, 6.76], [4.63, 0.91, 10.68], [6.79, 2.39, 10.6], [1.98, 10.87, 9.23], [5.56, 1.72, 3.6], [7.89, 7.26, 1.26], [9.2, 6.82, 10.13], [7.11, 3.63, 4.71], [1.71, 10.77, 2.11], [0.7, 6.93, 0.88], [6.95, 9.77, 1.72], [9.97, 3.41, 3.19], [10.49, 0.49, 3.54], [1.25, 3.54, 4.62], [2.02, 5.28, 2.61], [9.9, 2.0, 5.33], [10.03, 8.58, 3.2], [1.81, 10.03, 4.64], [9.33, 6.91, 5.34], [10.12, 10.69, 1.07], [0.39, 7.72, 8.75], [7.55, 4.95, 0.02], [8.12, 10.82, 7.89], [2.68, 5.57, 5.31], [1.93, 8.66, 10.26], [0.79, 7.74, 5.2], [3.04, 1.19, 3.85], [2.87, 7.85, 1.57], [4.23, 2.49, 5.86], [3.67, 4.8, 8.28], [6.41, 7.1, 9.95], [7.79, 9.69, 10.18], [6.34, 1.12, 6.34], [4.59, 8.89, 8.52], [8.76, 8.24, 8.03], [5.35, 7.71, 1.6], [8.98, 2.8, 0.81], [10.03, 5.83, 7.77], [10.69, 6.11, 3.3], [4.45, 3.64, 10.67], [1.44, 1.5, 7.14], [6.76, 3.51, 2.06]], "Si": [[0.19, 0.39, 2.08], [0.59, 5.75, 1.99], [3.85, 6.79, 5.34], [1.79, 8.88, 5.8], [4.14, 2.32, 4.19], [3.19, 4.47, 9.81], [10.34, 3.17, 1.64], [10.57, 3.35, 4.69], [7.68, 6.56, 10.71], [2.73, 10.6, 3.44], [10.44, 7.47, 4.23], [6.86, 8.21, 2.13], [4.87, 1.43, 7.02], [5.2, 2.26, 9.99], [4.07, 8.18, 2.58], [7.5, 3.49, 0.61], [0.94, 9.33, 9.0], [9.14, 0.85, 4.35], [9.23, 5.62, 6.38], [8.78, 9.68, 8.91], [2.24, 0.18, 7.62], [9.86, 7.16, 8.65], [2.45, 4.55, 4.03], [2.2, 7.31, 0.18], [6.9, 2.69, 3.5], [7.24, 10.7, 6.5], [4.54, 9.39, 6.98]]}}, "density": {"method": "The volume that VASP's r²SCAN+rVV10 gave after the learned potential's quench.", "known_error": "It was 4% from the measured density (root mean square) in 45 oxide glasses and dense films.", "g_per_cm3": 2.71}, "thermal_conductivity": {"method": "Calculated by the harmonic theory of Allen and Feldman, in r²SCAN+rVV10 without spin, by our plane-wave PAW DFT code. That relaxed the cell's atoms again at its volume, to 0.003 eV/Å, and found its force constants by perturbation theory, at 500 eV and Γ. They were interpolated to 4×4×4 wavevectors, with the long-ranged forces of the Born charges. A mode's diffusivity sums its couplings to the others by the heat flux, and we gave that sum's delta function a Gaussian's standard deviation of 1.5 meV, which is four spacings of the lower half of the modes. The modes have Bose–Einstein statistics, and the structure is frozen at every temperature. Anharmonicity, the long free paths of sound waves, any electrons' heat and a film's interfaces are left out.", "known_error": "It usually reads low, and it failed its check on films. For about 55 bulk oxide glasses at room temperature, it gave a median 0.8 of the measured value, and 0.65 to 1.1 for eight in ten. About a quarter of those were measured as diffusivities, which we multiplied by our own heat capacities. For 19 oxide and nitride films the median was 0.8 too, but that range was 0.5 to 1.6, and it predicted the changes between one laboratory's films no better than assuming none. In–Zn and In–Ga–Zn oxides read 0.45 to 0.75, and no oxide of Hf or Zr could be checked. Other temperatures are nearly unchecked, and the cold values can be much lower still, as Si₃N₄'s was at 100 K.", "at_300_k_w_per_m_k": 0.92, "along_x_y_and_z_at_300_k_w_per_m_k": [0.967, 0.954, 0.837], "by_temperature_w_per_m_k": {"100 K": 0.45, "150 K": 0.635, "200 K": 0.762, "250 K": 0.853, "300 K": 0.92, "400 K": 1.01, "500 K": 1.06, "600 K": 1.1}}, "dielectric_response": {"method": "Perturbation theory in r²SCAN+rVV10 by our DFT code, on a shifted 2×2×2 mesh, with the ions' part from the harmonic modes at Γ. One soft mode can dominate that part in a cell.", "known_error": "These weren't themselves checked against measurements. In 356 oxide cells both constants were a median 2% above those of a method in VASP, whose static constant erred by about 25% against measured oxides. That one was 1.6 to 1.8 times too high for five of nine films with much La or Zr, and only 0.4 to 0.6 of the four highest measured constants, those of Nb₂O₅, SrTa₂O₆, LaLuO₃ and a bismuth borate.", "electronic_dielectric_constant": 2.75, "static_dielectric_constant": 7.38, "mean_born_charges_e": {"Ca": 2.36, "N": -2.14, "O": -1.8, "Si": 3.16}}, "run_times": ["r²SCAN+rVV10 relaxation, perturbation theory with a field and Allen–Feldman sums in our DFT code (98 atoms): 441 s on 16 vCPUs (AMD EPYC)."]}